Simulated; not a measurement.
{"formula": "Ti3Ta3Sn2", "space_group": "R32", "property": "magnetic moments under pressure", "method": {"name": "r²SCAN, from cells of slightly less and more volume with the shape and atoms relaxed, at 0 K", "program": "dft", "known_error": "In our tests of r²SCAN on three strongly magnetic metals, the net moment's fall with pressure was within 12% of the measured one in two of them, but three times too small in YFe₂, and in 29 crystals whose d ln m/d ln V was 1 or more, another meta-GGA found no magnetic order in half, and typically differed by a factor of two in the rest."}, "notes": ["The values leave out spin–orbit coupling."], "caution": "The crystal's structure or ground state is in some doubt; see the notes after the results.", "structure": {"cell": {"a": 7.398, "c": 9.222}, "sites": [["Ti", "9d", 0.7423, 0, 0], ["Ta", "9e", 0.2374, 0, 0.5], ["Sn", "6c", 0, 0, 0.2418]], "relaxed_in": "r²SCAN", "starting_structure": "a calculated one from the Open Quantum Materials Database"}, "values": {"log_moment_slope_with_log_volume": 3.02, "hydrostatic_bulk_modulus_GPa": 147}, "ground_state": {"method": "r²SCAN", "program": "dft", "energy_above_hull_meV_per_atom": 64, "magnetic_order": "ferromagnetic"}, "notes_on_the_results": {"notes": ["With 2% less and more volume (steps of 0.02 in ln V), and the shape and atoms relaxed, in the same magnetic order, the pressure changes by +3.07 and −2.80 GPa, which is a bulk modulus of 147 GPa. Each 1% of volume changes a by 0.26% and c by 0.47%.", "The integral of the spin density's size, which is 0.26 μB per atom, changes by −5.85% when squeezed and by +6.22% when stretched, so d ln m/d ln V is 3.02. The net moment changes by −0.112 and +0.118 μB per formula unit.", "The remaining notes are on the crystal's structure and ground state.", "DFT often gives a metal weak moments that the real one lacks, so this one's may not be real."]}, "run_times": {"this_property": ["r²SCAN relaxation in a fixed cell, 7 runs (8 atoms, 686 k-points, spin-polarised): from 17 s (2 steps) to 66 s (3 steps) on 16 vCPUs, summing to 4.9 min."]}}